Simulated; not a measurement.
{"formula": "MoSe2", "space_group": "P6_3/mmc", "property": "the elastic constants, and the bulk, shear and Young's moduli", "method": {"name": "small strains, starting from the crystal as relaxed in vdW-DF-cx", "program": "VASP 6.6.1", "run_in": "vdW-DF-cx", "as_run": ["VASP strained the relaxed crystal, in vdW-DF-cx."], "by_quantity": ["bulk modulus: vdW-DF-cx, Hill's mean"], "in_general": "The cell is strained slightly along each independent direction, its atoms are relaxed, and the elastic constants are read from the stresses, in the ground state's own method and magnetic order. The moduli are Hill's means for a dense polycrystal at 0 K. They say how a perfect crystal gives at first, and nothing of when it yields or breaks. Our DFT code, VASP or ABINIT gives the forces and stresses, and our own scripts fit the constants to them. Outside our DFT code they also relax the atoms, and they correct VASP's stress for its cutoff."}, "notes": ["VASP strained the relaxed crystal, in vdW-DF-cx."], "caution": "Some of these results are doubtful; see the notes after them.", "values": {"bulk_modulus_in_GPa": 51, "shear_modulus_in_GPa": 38, "Young's_modulus_in_GPa": 92}, "structure": {"cell": {"a": 3.281, "c": 12.918}, "sites": [["Mo", "2c", "1/3", "2/3", 0.25], ["Se", "4f", "1/3", "2/3", 0.6203]], "relaxed_in": "vdW-DF-cx", "starting_structure": "a calculated one from the Materials Project"}, "notes_on_the_results": {"notes": ["Elastic constants in GPa (atoms relaxed under strains of about 1%, x along a and y in the plane of a and b): C₁₁ = 185, C₁₂ = 42.4, C₁₃ = 12.4, C₃₃ = 52.5, C₄₄ = 19.2.", "A polycrystal, by Hill's mean: bulk modulus 51.5 GPa, shear modulus 38.1 GPa, Young's modulus 91.6 GPa, Poisson's ratio 0.20. The crystal is so anisotropic that the mean is only a rough guide, since Reuss's and Voigt's bounds put the bulk modulus between 41.1 and 61.8 GPa and the shear modulus between 30.5 and 45.6 GPa."]}, "run_times": {"this_calculation": ["The learned potential PET-OMat, finite-difference Hessian to precondition DFT's relaxation, 5 runs (6 atoms): 9 to 10 s each on 4 vCPUs (AMD EPYC), summing to 47 s.", "VASP, vdW-DF-cx relaxation in a fixed cell for the elastic constants, 5 runs (6 atoms, 676 k-points): from 61 s (1 step) to 7.2 min (3 steps) on 16 vCPUs (AMD EPYC), summing to 18 min.", "VASP, vdW-DF-cx single point for the elastic constants (6 atoms, 676 k-points): 51 s on 16 vCPUs (AMD EPYC).", "Together these used 5.2 vCPU-hours."]}}